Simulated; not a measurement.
{"formula": "BaCa5Te6", "space_group": "C2/m", "property": "large polarons", "method": {"name": "r²SCAN+rVV10, by Fröhlich's model and Feynman's solution of it, from the band masses, the Born charges and the vibrations at Γ, with the response to a field in r²SCAN", "program": "dft", "known_error": "In our tests on six simple semiconductors and halides, the electrons' coupling lay within 20% of the value that follows from measurements in five (listed by Devreese, arXiv:cond-mat/0004497) and was half of it in CuCl (whose measured phonon we took from memory), and holes, edges of d or f bands and compounds of Pb, Bi or Po weren't tested."}, "notes": ["Spin–orbit coupling is left out. Where an edge is made of the levels of Te, other than s levels, it can change that carrier's mass severalfold, and the other values change with the mass.", "Masses are in electron masses, at the polar phonons' energy from each band edge, and α is the Fröhlich coupling. The model leaves out short-range forces, which can trap a carrier whatever its α.", "Here k is in the reciprocal vectors of the cell that is given.", "The remaining notes are on the crystal's structure and ground state.", "The gap in r²SCAN+rVV10 is typically 20 to 30% too narrow, by our tests.", "With spin–orbit coupling a gap in r²SCAN+rVV10 is usually too narrow, so it needn't be nearer the real one than the gap without."], "structure": {"cell": {"a": 7.926, "b": 13.724, "c": 7.918, "beta": 109.57}, "sites": [["Ba", "2a", 0, 0, 0], ["Ca", "2d", 0, 0.5, 0.5], ["Ca", "4g", 0, 0.3323, 0], ["Ca", "4h", 0, 0.1632, 0.5], ["Te", "4i", 0.2622, 0, 0.7416], ["Te", "8j", 0.2391, 0.3257, 0.7414]], "relaxed_in": "r²SCAN+rVV10", "starting_structure": "a calculated one from the Alexandria database"}, "values": {"electron_frohlich_coupling": null, "electron_polaron_binding_meV": null, "electron_polaron_mass_m_e": null, "hole_frohlich_coupling": 1.41, "hole_polaron_binding_meV": 35, "hole_polaron_mass_m_e": 0.74, "mean_longitudinal_polar_phonon_meV": 25}, "ground_state": {"method": "r²SCAN+rVV10", "program": "dft", "energy_above_hull_meV_per_atom": 25, "magnetic_order": "none"}, "notes_on_the_results": {"notes": ["ε∞ is 5.87 and ε₀ is 11.8, and 1/ε∞ − 1/ε₀, as a mean over directions, is 0.0853. The longitudinal polar modes that screen most lie between 21 and 28 meV.", "Electrons, at the zone-boundary point k = (0.5, 0.5, −0.5): the conductivity mass is 0.37, and α uses ⟨√m⟩² = 0.41. Summed over the polar modes, α is 1.29, and with a mean phonon of 25 meV the length √(ħ/2mω) is 19.4 Å. The polaron is bound by 32.4 meV, and its mass is 0.48. With the band's anisotropy, the coupling adds to the polaron's mass, to first order, as α = 1.49 would in a round band. By direction and band, the masses run from about 0.27 to 1.4 or more, so one mass stands for them only roughly. None of these numbers for the electrons counts as a value, since in r²SCAN+rVV10 another valley at a point near the zone-boundary point k = (0, 1, 0), or a flat stretch of the band, lies within 0.05 eV of their edge, and the model leaves that out.", "Holes, at Γ: the conductivity mass is 0.57, and α uses ⟨√m⟩² = 0.49, over 3 bands. Summed over the polar modes, α is 1.41, and with a mean phonon of 25 meV the length √(ħ/2mω) is 17.9 Å. The polaron is bound by 35.3 meV, and its mass is 0.74. By direction and band, the masses run from about 0.18 to 0.82 or more, so one mass stands for them only roughly.", "Each band within 0.12 eV of an edge is calculated out to 0.4 Å⁻¹ from it, and interpolated smoothly between the calculated directions. The conductivity mass is from the carriers' mean squared speed in those bands, by Boltzmann's weights. Their kT is set to two fifths of the phonons' energy, so that a parabolic band's current would be carried at that energy.", "For the coupling and the range of masses, a band is taken as a parabola in each direction, which understates α and the polaron's mass where it flattens further out. Where it doesn't reach the phonons' energy, the parabola is fitted where it comes nearest to that, and is rough. In the coupling, a split-off band counts by its Boltzmann factor at 300 K, or is left out if it's over 0.04 eV away and flat in some direction. A polaron's mass is the conductivity mass times the factor that Feynman's whole solution gives for the ellipsoid that best fits its band."]}, "run_times": {"this_property": ["r²SCAN+rVV10 finite-difference Γ-point phonons with their ground state (12 atoms, 36 k-points): 3.2 min on 16 vCPUs (Intel Xeon).", "r²SCAN DFPT permittivity and Born charges with their ground state (12 atoms, 36 k-points, further k-points of its own for the field's response): 49 s on 16 vCPUs (AMD EPYC).", "r²SCAN+rVV10 single point with band energies, 2 runs (12 atoms, 3×3×3 k-mesh): 13 s (bands at 189 k-points) and 23 s (bands at 105 k-points) on 16 vCPUs.", "r²SCAN+rVV10 single point with band energies, 2 runs (12 atoms, 3×3×3 k-mesh): 13 s (bands at 5 k-points) and 19 s (bands at 16 k-points) on 4 vCPUs (Intel Xeon).", "Together these used 76 vCPU-minutes."]}}